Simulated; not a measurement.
{"formula": "BaSrPdF6", "space_group": "Aea2", "property": "lattice thermal conductivity", "of": {"temperature_K": 600}, "method": {"name": "the phonons' Boltzmann equation with three-phonon, four-phonon and isotope scattering, and wave-like tunnelling between branches, on forces from r²SCAN", "program": "The DFT code, phono3py 4.13 and FourPhonon 1.3, with our own scripts for the force constants", "known_error": "In our tests near 300 K, some in PBEsol, crystals that were too anharmonic for this method or had imaginary modes came out at 0.3 to 4 times the measured value."}, "notes": ["Ba and Sr are ordered here on sites with like surroundings, over which a real sample may mix them at random. The conductivity is the ordered model's. Scattering by disorder is left out, so the disordered alloy's may be several times lower, above all where it mixes unlike masses.", "An element's sites are numbered in the order in which the structure lists them.", "Wavevectors q are in the reciprocal axes of the conventional cell.", "The remaining notes are on the crystal's structure and ground state.", "In our tests on compounds of Rh, Ir, Pd, Pt or Au with oxygen or a halogen, the gap in r²SCAN was typically 30 to 50% narrower than HSE06's, which may itself be too wide."], "caution": "Some of these results are doubtful; see the notes after them.", "values": {"conductivity_W_per_m_K": null}, "structure": {"cell": {"a": 5.979, "b": 5.985, "c": 16.951}, "sites": [["Ba", "4a", 0, 0, 0], ["Sr", "4a", 0, 0, 0.3238], ["Pd", "4a", 0, 0, 0.6678], ["F", "8b", 0.1621, 0.1617, 0.5837], ["F", "8b", 0.165, 0.1646, 0.751], ["F", "8b", 0.2479, 0.2572, 0.4066]], "relaxed_in": "r²SCAN", "starting_structure": "a calculated one from the Materials Project"}, "ground_state": {"method": "r²SCAN", "program": "dft", "energy_above_hull_meV_per_atom": 14, "magnetic_order": "none"}, "notes_on_the_results": {"notes": ["The conductivity isn't settled, since in displacements as large as thermal motion's at 600 K the cubic forces are 30.6% of the harmonic ones, and we trust force constants of the lattice at rest only up to 30%. The fitted force constants give no imaginary phonon.", "Its phonons' widths are on average 13.3% of their frequencies, where we trust this perturbation theory only up to 8%. Without four-phonon scattering, whose calculated rates are unsure once they are so high, the mean width would be 6.7%. The solution itself came to 0.86 W/(m K), as a mean over directions. That and the figures below may be far off, and count as no values. In our tests, crystals that were too anharmonic mostly came out at 0.4 to 0.9 times their measured conductivities, but CuI at 4 times. The force constants were fitted to the forces in 78 randomly displaced supercells, with Born charges found by perturbation theory with r²SCAN.", "By direction, the solution came to 0.86 W/(m K) along a, 0.82 along b and 0.88 along c.", "The heat capacity is 2.38 MJ/(m³ K). In displacements as large as classical thermal motion's, the cubic forces are 31% of the harmonic ones. The strongest bonds set that figure, which says little of a loosely held atom. Over all the modes, most of which carry little heat, the phonons' widths are on average 13.3% of their frequencies, and would be 6.7% without four-phonon scattering. Four-phonon collisions make 34% of the scattering of those that carry the heat.", "Half of the heat is carried by phonons below 35 cm⁻¹, and nine tenths below 185, in a spectrum that reaches 564 and whose widest gap runs from 357 to 433. Half is carried by free paths of over 6.3 nm, in modes that hold 0.54% of the heat capacity. Half is carried by phonons that are faster than 2.0 km/s, and half by those that live longer than 2.8 ps. These medians follow whichever modes still carry the heat, so more scattering can raise them.", "By frequency, in steps of 25 cm⁻¹ from zero, the shares of the heat are 25, 42, 5, 5, 5, 4, 3, 2, 2 and 2%, with 5% above 250. By branch, counted from the lowest at each wavevector, the first 6 carry 19, 31, 18, 1, 1 and 1%, and the other 48 together 29%.", "These are the 8 modes with the largest shares of the heat on this mesh of 486 wavevectors, each with its number of equivalent wavevectors, its frequency, speed and lifetime, and their joint share: branch 3 at q = (0, 1/9, 0), ×2, 25 cm⁻¹, 4.0 km/s, 13 ps, 5.0%; branch 3 at q = (1/9, 0, 0), ×2, 26 cm⁻¹, 4.0 km/s, 10 ps, 3.9%; branch 2 at q = (1/9, 1/9, 1/3), ×8, 24 cm⁻¹, 2.1 km/s, 10 ps, 3.6%; branch 1 at q = (1/9, 0, 1/3), ×4, 19 cm⁻¹, 2.1 km/s, 17 ps, 3.0%; branch 3 at q = (0, 0, 1/3), ×2, 31 cm⁻¹, 4.7 km/s, 5.1 ps, 2.9%; branch 2 at q = (1/9, 0, 0), ×2, 15 cm⁻¹, 2.3 km/s, 20 ps, 2.6%; branch 2 at q = (1/9, 0, 1/3), ×4, 20 cm⁻¹, 2.3 km/s, 10 ps, 2.2%; branch 2 at q = (0, 1/9, 0), ×2, 15 cm⁻¹, 2.3 km/s, 16 ps, 2.0%. The modes nearest Γ also stand for the longer waves that the mesh misses, so their shares, and those of the lowest frequencies, depend on the mesh. The four-phonon rates are sampled at random, so the lifetime and share of a mode that is scattered mostly that way can be far off.", "It would be 42% higher without four-phonon scattering, the same with one isotope of each element, and the same by relaxation times, which treat every collision as resisting the flow. Tunnelling between modes gives 50% of it, or 0.43 W/(m K), which is left out of the shares of the heat above. Our own correction for the longest sound waves, which phono3py's mesh samples poorly, gives 8% of the conductivity. In grains of 100 nm, whose walls scatter every phonon, it is 0.80 W/(m K), or 93% as much. That includes 0.43 W/(m K) of tunnelling, which was calculated again with the walls' scattering added to the modes' widths. Of the heat in those grains, tunnelling aside, half is carried below 39 cm⁻¹ and nine tenths below 198, and the lowest three branches carry 64%. With tunnelling, the conductivity within such a grain is 0.80 W/(m K) along a, 0.77 along b and 0.84 along c. Tunnelling isn't calculated again for the mean values without four-phonon scattering and with one isotope of each element, but is held at 0.43 W/(m K).", "By the fitted force constants, the lowest optical mode at Γ is 60 cm⁻¹, with 87% of its kinetic energy on F (61% on F1 and 25% on F2); and the lowest mode of the waves that double the cell, at the zone-boundary point q = (0, 0, 1), is 35 cm⁻¹, moving the atoms mostly along a, with 49% of its kinetic energy on Ba, 26% on F (13% on F3) and 24% on Sr. Under 40 cm⁻¹ the fit can be off by tens of cm⁻¹, and can hide a weak instability. A mode can be low because its atoms are heavy, so these shares needn't show which atom is held most loosely.", "At 600 K its phonons are strongly damped. Heat then also shifts their frequencies, which is left out, and can change the value by a third or more.", "A separate calculation of its harmonic spectrum, by frozen waves, found no imaginary mode at its own wavevectors."]}, "run_times": {"this_property": ["Drawing of randomly displaced supercells: 2 s on 4 vCPUs (AMD EPYC).", "r²SCAN single point, 60 runs: from 6 s (90 atoms, 2 k-points) to 20 s (90 atoms, 4 k-points) on 16 vCPUs (AMD EPYC), summing to 13 min.", "r²SCAN single point, 22 runs: from 15 s to 25 s (both of those: 54 atoms, 4 k-points) on 4 vCPUs (AMD EPYC), summing to 7.2 min.", "r²SCAN DFPT permittivity and Born charges with their ground state (18 atoms, 75 k-points, further k-points of its own for the field's response): 19 s on 16 vCPUs (AMD EPYC).", "phono3py and FourPhonon, phonon Boltzmann transport with three-phonon scattering and randomly sampled four-phonon processes, after a fit of force constants to given forces (18 atoms, 486 three-phonon q-points): 11 min on 16 vCPUs (AMD EPYC).", "Together these used 7.0 vCPU-hours."]}}